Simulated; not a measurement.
{"formula": "HfZr2Pd4As4", "space_group": "Pm", "property": "relaxed structure and formation energy", "method": {"name": "r²SCAN", "program": "dft", "known_error": "On compounds other than oxides and halides in our tests, it missed measured formation enthalpies by 0.06 eV per atom and volumes by 1.6% on average. Its competing phases and elements may have used any of our builds. Put on one zero, their energies agreed within 0.13 meV per atom in nine of ten, but about one magnetic run in fifty ended in another state."}, "notes": ["A learned potential took the relaxation's first steps, and DFT finished it. No distortion of lower symmetry was looked for, except any that an order of spins or orbitals brings, so the crystal may be unstable against one.", "The values with spin–orbit coupling rest on a further run, with no atom moved. All the others leave it out.", "The hull is built from a list of measured and predicted phases of these elements, in the same method. Most of those were relaxed by a learned potential and then loosely by DFT, which in a few left the potential's cell as it was.", "In our tests the cohesive energies of 22 transition metals missed by 0.4 eV per atom on average, and a compound carries its elements' errors in proportion.", "The states at the Fermi level are averaged over about 0.1 eV.", "A label such as Zr1 counts that element's sites, in the structure's order.", "Our list of phases has no other structure of this formula, so none was compared."], "values": {"formation_energy_eV_per_atom": -0.906, "energy_above_hull_meV_per_atom": 0, "cohesive_energy_eV_per_atom": 5.05, "band_gap_eV": 0.0, "states_at_fermi_level_per_eV_per_atom": 0.1, "unenhanced_sommerfeld_coefficient_mJ_per_K2_per_mol_of_atoms": 0.23, "density_g_per_cm3": 9.03, "volume_Å3_per_atom": 18.16, "magnetic_order": "none", "formation_energy_with_spin_orbit_eV_per_atom": -0.904, "band_gap_with_spin_orbit_eV": 0.0, "states_at_fermi_level_with_spin_orbit_per_eV_per_atom": 0.1, "dimensions_of_bonding": 3, "is_polar": true, "nearest_neighbours_Å": {"Pd–As": 2.46, "Zr–As": 2.65, "Hf–As": 2.75}, "neighbours": {"Hf": "5 As (2 at 2.75, 1 at 2.82 and 2 at 2.88 Å), 6 Pd at 2.90 to 3.20 Å and 2 Zr at 3.54 Å", "Zr1": "5 As (1 at 2.77, 2 at 2.78 and 2 at 2.86 Å), 6 Pd at 2.96 to 3.23 Å, 2 Zr at 3.44 and 3.51 Å and 2 Hf at 3.54 Å", "Zr2": "5 As (1 at 2.65, 2 at 2.71 and 2 at 2.86 Å), 6 Pd (1 at 3.05, 4 at 3.06 and 1 at 3.29 Å) and 2 Zr at 3.44 and 3.51 Å", "Pd1 and Pd2": "4 As at 2.52 to 2.70 Å, 2 Pd at 2.80 to 2.93 Å, 4 Zr at 3.01 to 3.06 Å and 1 Hf at 2.90 to 3.20 Å [PdAs₄ tetrahedron, angles 93 to 119°]", "Pd3": "4 As (1 at 2.50, 2 at 2.57 and 1 at 2.72 Å), 2 Pd at 2.80 Å, 2 Hf at 2.94 Å and 2 Zr at 2.96 and 3.29 Å [PdAs₄ tetrahedron, angles 98 to 116°]", "Pd4": "4 As (1 at 2.46, 2 at 2.53 and 1 at 2.71 Å), 2 Pd at 2.93 Å, 2 Hf at 3.03 Å and 2 Zr at 3.05 and 3.23 Å [PdAs₄ tetrahedron, uneven bonds, angles 92 to 120°]", "As1": "4 Pd (1 at 2.56, 2 at 2.57 and 1 at 2.70 Å) and 4 Zr (2 at 2.71 and 2 at 2.86 Å)", "As2": "4 Pd (3 at 2.53 and 1 at 2.70 Å), 4 Zr (2 at 2.78 and 2 at 2.86 Å) and 1 Hf at 2.82 Å", "As3 and As4": "4 Pd at 2.46 to 2.72 Å, 2 Hf at 2.75 to 2.88 Å and 1 Zr at 2.65 to 2.77 Å"}, "shortest_distances_of_other_pairs_Å": {"Hf–Hf": 3.91}, "lowest_mixture_of_other_formulas": [{"formula": "Zr3Pd4As4", "space_group": "Pm", "share_of_atoms": 0.667, "formation_energy_eV_per_atom": -0.934, "structure_is_from": "OQMD"}, {"formula": "Hf3Pd4As4", "space_group": "Pm", "share_of_atoms": 0.333, "formation_energy_eV_per_atom": -0.847, "structure_is_from": "OQMD"}], "energy_above_that_mixture_meV_per_atom": -1}, "structure": {"cell": {"a": 6.632, "b": 3.914, "c": 7.693, "beta": 90.35}, "sites": [["Hf", "1a", 0, 0, 0], ["Zr", "1b", 0.0773, 0.5, 0.3773], ["Zr", "1b", 0.5727, 0.5, 0.5114], ["Pd", "1a", 0.3883, 0, 0.2487], ["Pd", "1a", 0.8983, 0, 0.6325], ["Pd", "1b", 0.1664, 0.5, 0.7544], ["Pd", "1b", 0.6846, 0.5, 0.1279], ["As", "1a", 0.2985, 0, 0.5719], ["As", "1a", 0.7888, 0, 0.3163], ["As", "1b", 0.2822, 0.5, 0.064], ["As", "1b", 0.7624, 0.5, 0.8157]], "relaxed_in": "r²SCAN", "before_relaxation": {"source": "a calculated one from the Open Quantum Materials Database", "space_group": "Pm", "cell": {"a": 6.625, "b": 3.939, "c": 7.742, "beta": 90.32}, "sites": [["Hf", "1a", 0, 0, 0], ["Zr", "1b", 0.0763, 0.5, 0.3753], ["Zr", "1b", 0.5718, 0.5, 0.509], ["Pd", "1a", 0.3869, 0, 0.2467], ["Pd", "1a", 0.8969, 0, 0.6334], ["Pd", "1b", 0.1672, 0.5, 0.7547], ["Pd", "1b", 0.6858, 0.5, 0.1257], ["As", "1a", 0.2965, 0, 0.5711], ["As", "1a", 0.787, 0, 0.3161], ["As", "1b", 0.284, 0.5, 0.0626], ["As", "1b", 0.7594, 0.5, 0.814]]}}, "notes_on_the_results": {"notes": ["Through its 5 As, Hf shares edges with 2 Hf, 2 Zr and 6 Pd, and corners with 4 Zr and 8 Pd. Through its 5 As, Zr1 shares edges with 2 Hf, 4 Zr and 6 Pd, and corners with 4 Zr (Zr–As–Zr 138°) and 8 Pd. Through its 5 As, Zr2 shares edges with 4 Zr and 6 Pd, and corners with 4 Hf, 4 Zr (Zr–As–Zr 138°) and 8 Pd. Through their 4 As, Pd1 and Pd2 each share edges with 1 Hf, 4 Zr and 2 Pd, and corners with 3 Hf, 2 Zr and 8 Pd (Pd–As–Pd 99 to 129°). Through its 4 As, Pd3 shares edges with 2 Hf, 2 Zr and 2 Pd, and corners with 6 Zr and 8 Pd (Pd–As–Pd 99 to 128°). Through its 4 As, Pd4 shares edges with 2 Hf, 2 Zr and 2 Pd, and corners with 2 Hf, 6 Zr and 8 Pd (Pd–As–Pd 101 to 129°).", "The formation energy is relative to hcp Hf, ω-Zr (lower in r²SCAN than its usual form), fcc Pd (ferromagnetic in r²SCAN, unlike the real metal; the moments lower that metal by about 10 meV per Pd atom) and black As (not its usual form).", "No lower state came from starting with parallel spins.", "It has no gap, as the valence and conduction bands overlap, by at least 0.40 eV.", "With spin–orbit coupling it has no gap, as the valence and conduction bands overlap by at least 0.36 eV. Without it there is none, as they overlap by at least 0.40 eV. The two overlaps come from different k-points, so a change in them needn't all be the coupling's."]}, "run_times": {"relaxation_and_ground_state": ["The learned potential PET-MAD, first guess at the structure, which DFT may not use (11 atoms): 14 s on 4 vCPUs (AMD EPYC).", "r²SCAN single point, 2 runs (11 atoms): 25 s (48 k-points, spin-polarised) and 25 s (168 k-points, light settings) on 4 vCPUs (AMD EPYC).", "r²SCAN single point, 3 runs (11 atoms): from 20 s (168 k-points, spin-polarised, light settings) to 26 s (450 k-points) on 16 vCPUs (AMD EPYC), summing to 69 s.", "r²SCAN relaxation (11 atoms, 192 k-points, 6 steps): 27 s on 16 vCPUs (AMD EPYC).", "r²SCAN single point with band energies, 3 runs (11 atoms, 216 k-points): from 19 s (bands at 44 k-points) to 99 s (bands at 1,038 k-points) on 16 vCPUs, summing to 2.7 min.", "r²SCAN single point with band energies (11 atoms, 216 k-points, bands at 20 k-points): 29 s on 4 vCPUs (AMD EPYC).", "r²SCAN single point with density of states (11 atoms, 96 k-points, 768-point k-mesh for the density of states): 27 s on 16 vCPUs (AMD EPYC).", "r²SCAN+SOC single point with density of states (11 atoms, 96 k-points, 768-point k-mesh for the density of states): 93 s on 16 vCPUs (AMD EPYC).", "r²SCAN+SOC single point with band energies (11 atoms, 96 k-points, bands at 15 k-points): 36 s on 16 vCPUs (AMD EPYC).", "Together these used 1.9 vCPU-hours."]}}